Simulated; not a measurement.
{"formula": "CaCdI4", "space_group": "C2/m", "property": "Bader charges", "method": {"name": "r²SCAN+rVV10, with Bader's analysis of the density", "program": "our DFT code", "known_error": "In our tests on over 100 crystals, our DFT code's and VASP's mean charges of an element differed by 0.01 e in the median, and by about 0.3 e at most, in perchlorates, where our DFT code's match a calculation with all the electrons."}, "notes": ["Sites are numbered by element in the order of the structure's list, and are given only where an element's atoms differ by 0.05 e or more.", "A Bader charge is not an oxidation state: in a salt it's usually smaller, and in an alloy it also counts how the atoms share the space.", "Our own script averages the atoms' charges, and gives any maximum of the density on a bond between two like atoms of a non-metal or metalloid to those atoms.", "The values leave out spin–orbit coupling.", "The remaining notes are on the crystal's structure and ground state.", "The gap of a halide in r²SCAN+rVV10 is typically 25 to 35% too narrow, by our tests.", "With spin–orbit coupling a gap in r²SCAN+rVV10 is usually too narrow, so it needn't be nearer the real one than the gap without."], "structure": {"cell": {"a": 15.834, "b": 4.347, "c": 7.547, "beta": 118.46}, "sites": [["Ca", "2a", 0, 0, 0], ["Cd", "2d", 0, 0.5, 0.5], ["I", "4i", 0.125, 0, 0.469], ["I", "4i", 0.3731, 0, 0.05]], "relaxed_in": "r²SCAN+rVV10", "starting_structure": "a calculated one from the Alexandria database"}, "values": {"mean_charges_e": {"Ca": 1.51, "Cd": 0.91, "I": -0.61}, "charges_of_unlike_sites_e": {"I1": -0.56, "I2": -0.65}, "mean_basin_volumes_Å3": {"Ca": 14.3, "Cd": 18.9, "I": 48.5}}, "ground_state": {"method": "r²SCAN+rVV10", "program": "our DFT code", "energy_above_hull_meV_per_atom": 13, "magnetic_order": "none"}, "run_times": {"this_property": ["Our DFT code, r²SCAN+rVV10 single point with Bader charges (6 atoms, 200 k-points): 41 s on 4 vCPUs (Intel Xeon)."]}}